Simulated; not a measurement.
{"formula": "Sr3NiNb2O9", "space_group": "P-3m1", "property": "band gap and magnetic moments under pressure", "method": {"name": "r²SCAN+U (U = 2.4 eV on Ni), from cells of slightly less and more volume with the shape and atoms relaxed, at 0 K", "program": "dft", "known_error": "In our tests of r²SCAN on nine mostly stiff crystals without moments, the gap's dE/d ln V was on average 1.0 eV from the measured one and its dE/dP 7 meV per GPa, though a soft crystal's error per GPa can be many times that, and those tests say nothing of a magnet's slopes."}, "notes": ["The remaining notes are on the crystal's structure and ground state.", "In our tests on oxides of divalent Mn or Ni, the gap in r²SCAN with a U was mostly too narrow, by up to 1.8 eV.", "r²SCAN+U can choose the wrong magnetic order, or give one to a crystal that really has none."], "structure": {"cell": {"a": 5.646, "c": 6.94}, "sites": [["Sr", "1a", 0, 0, 0], ["Sr", "2d", "1/3", "2/3", 0.3356], ["Ni", "1b", 0, 0, 0.5], ["Nb", "2d", "1/3", "2/3", 0.8194], ["O", "3e", 0.5, 0, 0], ["O", "6i", 0.1688, 0.8312, 0.6715]], "relaxed_in": "r²SCAN+U (U = 2.4 eV on Ni)", "starting_structure": "a calculated one, made by putting other elements into a structure from the Materials Project or the Crystallography Open Database and relaxing it with the learned potential PET-OMat"}, "values": {"gap_slope_with_pressure_meV_per_GPa": -26.7, "gap_slope_with_log_volume_eV": 4.25, "least_direct_gap_slope_with_log_volume_eV": 4.31, "log_moment_slope_with_log_volume": -0.07, "hydrostatic_bulk_modulus_GPa": 159}, "ground_state": {"method": "r²SCAN+U", "program": "dft", "energy_above_hull_meV_per_atom": 0, "band_gap_eV": 3.09, "magnetic_order": "antiferromagnetic"}, "notes_on_the_results": {"notes": ["With 2% less and more volume (steps of 0.02 in ln V), and the shape and atoms relaxed, in the same magnetic order, the pressure changes by +3.33 and −3.04 GPa, which is a bulk modulus of 159 GPa. Each 1% of volume changes a by 0.34% and c by 0.33%.", "The r²SCAN+U gap changes by −89 meV when squeezed and by +81 meV when stretched, so dE/d ln V is 4.25 eV and dE/dP is −26.7 meV per GPa.", "The least direct gap changes by −89 meV when squeezed and by +83 meV when stretched, so its dE/d ln V is 4.31 eV and its dE/dP is −27.1 meV per GPa.", "The integral of the spin density's size, which is 0.14 μB per atom, changes by +0.14% when squeezed and by −0.14% when stretched, so d ln m/d ln V is −0.07."]}, "run_times": {"this_property": ["r²SCAN+U relaxation in a fixed cell, 7 runs (30 atoms, 96 k-points, spin-polarised): from 27 s (2 steps) to 74 s (5 steps) on 16 vCPUs (AMD EPYC), summing to 6.0 min.", "r²SCAN+U single point with band energies, 3 runs (30 atoms, 96 k-points, bands at 34 k-points, spin-polarised): 36 to 42 s each on 16 vCPUs (AMD EPYC), summing to 1.9 min.", "Together these used 2.1 vCPU-hours."]}}